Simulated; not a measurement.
{"formula": "CsCl", "space_group": "Pm-3m", "property": "relaxed structure and ground state", "method": {"name": "B3LYP", "program": "dft", "in_general": "The crystal is relaxed with density functional theory in a plane-wave PAW code, using B3LYP, a hybrid functional that was fitted to molecules, with a fifth of exact exchange, with spin. DFT starts from a learned potential's guess (PET-MAD or PET-OMat) where that lies near the starting structure, and from the starting structure too where the guess goes far. A few collinear magnetic orders are tried wherever a moment survives, and the relaxation keeps the starting symmetry unless such an order lowers it. All this is at 0 K, for perfectly ordered crystals, without zero-point energy, spin–orbit coupling, a Hubbard U or long-range dispersion forces. Here r²SCAN relaxes each crystal first and searches its magnetic orders. B3LYP then relaxes it again on a coarser k-mesh, and its energy is corrected to the usual mesh by the change that r²SCAN shows between the two. In HSE06, where we tested it, that leaves an error of about 2 meV per atom in an insulator, and up to 20 in a metal. Where both functionals give a crystal no moments and a gap of over 0.15 eV, and r²SCAN shows that the coarser mesh displaces its structure, that is corrected in the same way."}, "values": {"volume_Å3_per_atom": 38.63, "density_g_per_cm3": 3.62, "formation_energy_eV_per_atom": -2.112, "band_gap_eV": 6.47, "least_direct_gap_eV": 6.47, "magnetic_order": "none"}, "structure": {"cell": {"a": 4.259}, "sites": [["Cs", "1a", 0, 0, 0], ["Cl", "1b", 0.5, 0.5, 0.5]], "relaxed_in": "B3LYP", "starting_structure": "a measured one from the Crystallography Open Database", "before_relaxation": {"space_group": "Pm-3m", "cell": {"a": 4.115}, "sites": [["Cs", "1a", 0, 0, 0], ["Cl", "1b", 0.5, 0.5, 0.5]]}}, "measured": ["Measured at an unlisted temperature: a = 4.123 Å (Wyckoff, Crystal Structures, volume 1, 1963; COD 9008789). The relaxed volume is 10.2% larger.", "The calculation began from the structure of COD 9009743 (the Crystallography Open Database).", "That cell is probably in kX units, and so 0.2% too short, which makes its volume 0.6% too small."], "notes_on_the_results": {"notes": ["Relaxed CsCl: space group Pm-3m, 2 atoms in the primitive cell, 38.63 Å³ per atom, 3.62 g/cm³", "Neighbours: Cs has 8 Cl at 3.69 Å [CsCl₈ cube]. Cl has 8 Cs at 3.69 Å.", "Formation energy: −2.112 eV per atom, from bcc Cs (space group Im-3m) and Cl₂ molecules.", "Magnetism: no moments.", "r²SCAN had relaxed the crystal to 35.49 Å³ per atom.", "Band gap (B3LYP): 6.47 eV, direct, at Γ. On this structure r²SCAN's gap is 5.61 eV, and direct."]}, "run_times": {"this_calculation": ["r²SCAN single point, 3 runs (2 atoms): from 1 s (500 k-points) to 3 s (128 k-points, spin-polarised) on 4 vCPUs (Intel Xeon), summing to 5 s.", "r²SCAN relaxation, 2 runs (2 atoms): 2 s (128 k-points, 4 steps) and 3 s (9×9×9 k-mesh, 2 steps) on 4 vCPUs (Intel Xeon 6975P-C).", "B3LYP relaxation (2 atoms, 54 k-points, 5 steps): 10 s on 16 vCPUs (Intel Xeon).", "r²SCAN single point with band energies, 2 runs (2 atoms, 108 k-points): 2 s (bands at 48 k-points) and 2 s (bands at 2 k-points) on 4 vCPUs.", "B3LYP single point with band energies (2 atoms, 54 k-points, bands at 2 k-points): 5 s on 16 vCPUs (Intel Xeon).", "Together these used 4.9 vCPU-minutes."]}}